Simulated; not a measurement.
{"formula": "Ag2SnTe2", "space_group": "Pm", "property": "band gap", "method": {"name": "HSE06, without phonons or spin–orbit coupling, but for the values that name the coupling", "program": "dft", "known_error": "In our tests on 80 compounds of Cu or Ag, HSE06 missed the measured gap by 0.35 eV on average, and was usually too narrow."}, "notes": ["HSE06's band edges were sought on its k-mesh, at points where the ground state's bands lie at or near their edges, and where its own levels pointed to a narrower gap. So a place that symmetry doesn't fix is usually taken from those bands, and is only rough.", "The change that spin–orbit coupling makes to the gap is from HSE06 made self-consistent with it.", "Coordinates of k are in the reciprocal axes of the conventional cell.", "The remaining notes are on the crystal's structure and ground state.", "The ground state's two gaps alone don't show whether spin–orbit coupling has inverted the bands."], "structure": {"cell": {"a": 4.322, "b": 4.471, "c": 7.484, "beta": 106.1}, "sites": [["Ag", "1a", 0, 0, 0], ["Ag", "1b", 0.4829, 0.5, 0.9657], ["Sn", "1a", 0.7437, 0, 0.4204], ["Te", "1a", 0.3459, 0, 0.7318], ["Te", "1b", 0.081, 0.5, 0.2558]], "relaxed_in": "r²SCAN+rVV10", "starting_structure": "a calculated one from the Alexandria database"}, "values": {"band_gap_eV": 0.63, "gap_type": "indirect", "valence_top_at": "near k = (0.25, 0.09, −0.14)", "conduction_bottom_at": "near k = (0.33, 0, −0.17)", "least_direct_gap_eV": 0.76, "least_direct_gap_at": "near k = (0.33, 0.01, −0.18)", "band_gap_with_spin_orbit_eV": 0.45, "least_direct_gap_with_spin_orbit_eV": 0.51}, "ground_state": {"method": "r²SCAN+rVV10", "program": "dft", "energy_above_hull_meV_per_atom": 91, "band_gap_eV": 0.43, "band_gap_with_spin_orbit_eV": 0.23, "magnetic_order": "none"}, "notes_on_the_results": {"notes": ["At their nearest, the two edges' k-points lie 0.17 Å⁻¹ apart."]}, "run_times": {"this_property": ["HSE06 single point with band energies (5 atoms, 112 k-points, bands at 9 k-points): 25 s on 16 vCPUs (AMD EPYC).", "HSE06 single point (5 atoms, 112 k-points): 16 s on 16 vCPUs (AMD EPYC).", "HSE06+SOC single point with band energies, 3 runs (5 atoms, 112 k-points): from 2.8 min (bands at 5 k-points) to 3.8 min (bands at 10 k-points) on 16 vCPUs (AMD EPYC), summing to 10 min.", "Together these used 2.9 vCPU-hours."]}}